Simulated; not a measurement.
{"formula": "IBrCl", "space_group": "P1", "property": "spin–orbit splittings at the band edges", "method": {"name": "r²SCAN with spin–orbit coupling", "program": "dft", "known_error": "In our tests on 11 semiconductors with no atom heavier than tellurium, r²SCAN's split-off energies were typically 5% under the measured ones (in Carrier and Wei, arXiv:cond-mat/0403409), while its gaps are usually too narrow, and its spin splittings have had only one test against measurement (Sakano et al., arXiv:1205.3005)."}, "notes": ["The bands, and so the gap, were made self-consistent with spin–orbit coupling, with no atom moved.", "Coordinates of k are in the reciprocal axes of the conventional cell.", "The remaining notes are on the crystal's structure and ground state.", "The gap of a halide in r²SCAN+rVV10 is typically 25 to 35% too narrow, by our tests.", "With spin–orbit coupling a gap in r²SCAN+rVV10 is usually too narrow, so it needn't be nearer the real one than the gap without."], "caution": "The crystal's structure or ground state is in some doubt; see the notes after the results.", "structure": {"cell": {"a": 4.244, "b": 7.109, "c": 7.765, "alpha": 77.76, "beta": 91.34, "gamma": 72.55}, "sites": [["I", "1a", 0, 0, 0], ["I", "1a", 0.148, 0.6915, 0.5378], ["Br", "1a", 0.0715, 0.3097, 0.7759], ["Br", "1a", 0.9341, 0.608, 0.2553], ["Cl", "1a", 0.4046, 0.7485, 0.834], ["Cl", "1a", 0.6584, 0.2021, 0.1801]], "relaxed_in": "r²SCAN+rVV10", "starting_structure": "a calculated one from the Open Quantum Materials Database"}, "values": {"r²SCAN_gap_without_the_coupling_eV": 1.86, "r²SCAN_gap_with_the_coupling_eV": 1.67, "valence_top_at": "near k = (0.5, 0.45, 0.44)", "conduction_bottom_at": "near k = (0.5, 0.42, 0.33)", "valence_spin_splitting_meV": 35, "valence_spin_splitting_coefficient_α_eV_Å": 0.3, "conduction_spin_splitting_meV": 37, "conduction_spin_splitting_coefficient_α_eV_Å": 0.2}, "ground_state": {"method": "r²SCAN+rVV10", "program": "dft", "energy_above_hull_meV_per_atom": 15, "magnetic_order": "none"}, "notes_on_the_results": {"notes": ["Without the coupling, neither edge is a threefold level that lies clear of the other bands, so no split-off energy is given.", "Spins at the valence edge: the band's two branches lie 35 meV apart. The edge lies 0.063 Å⁻¹ from the zone-boundary point k = (0.5, 0.5, 0.5), where time reversal makes them meet, and 9.1 meV higher than the band there. Near that point they part by 2αk, with a linear coefficient α of 0.30 eV Å along [0 3 2], 0.20 roughly along [1 −3 3], and next to nothing at right angles to both. The spins mix Rashba's pattern with a radial one. Their component along any one axis makes up at most 86% of their squared length, with each direction of k weighted by its splitting squared. But the spin–orbit field that splits the branches keeps less to one axis than the spins do, since they follow it more fully along some axes than along others. The field's share, which is the largest α² over the sum of α² along α's three principal axes, is 69%, and counts as the overall share. Rashba's pattern makes up 19% of the spins' squared length, with the same weights.", "Spins at the conduction edge: the band's two branches lie 37 meV apart. The edge lies 0.143 Å⁻¹ from the zone-boundary point k = (0.5, 0.5, 0.5), where time reversal makes them meet, and 11 meV lower than the band there. Near that point they part by 2αk, with a linear coefficient α of 0.20 eV Å roughly along [1 −3 0], 0.12 roughly along [0 1 −3], and next to nothing at right angles to both. The spins mix Rashba's pattern with Dresselhaus's. Their component along any one axis makes up at most 76% of their squared length, with each direction of k weighted by its splitting squared. But the spin–orbit field that splits the branches keeps less to one axis than the spins do, since they follow it more fully along some axes than along others. The field's share, which is the largest α² over the sum of α² along α's three principal axes, is 71%, and counts as the overall share. Rashba's pattern makes up 41% of the spins' squared length, with the same weights.", "The remaining notes are on the crystal's structure and ground state.", "The crystal's relaxation moved far from the starting structure."]}, "run_times": {"this_property": ["r²SCAN single point, 2 runs (6 atoms): 10 s (48 k-points) and 35 s (192 k-points) on 4 vCPUs (Intel Xeon).", "r²SCAN single point with band energies (6 atoms, 48 k-points, bands at 179 k-points): 9 s on 16 vCPUs (Intel Xeon).", "r²SCAN single point with band energies (6 atoms, 48 k-points, bands at 31 k-points): 15 s on 4 vCPUs (Intel Xeon).", "r²SCAN+SOC single point with band energies (6 atoms, 48 k-points, with a search for the band edges over many further k-points): 49 s on 16 vCPUs (Intel Xeon).", "Together these used 19 vCPU-minutes."]}}